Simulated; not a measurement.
{"formula": "C5H8O3S", "space_group": "P-1", "property": "relaxed structure and formation energy", "method": {"name": "r²SCAN+rVV10", "program": "dft", "known_error": "On molecular and organic crystals with hydrogen in our tests, none with a Hubbard U, it put 14 formation energies 0.1 eV per atom below their measured enthalpies, and made volumes 5% too small, on average. Its competing phases and elements may have used any of our builds. Put on one zero, their energies agreed within 0.13 meV per atom in nine of ten, but about one magnetic run in fifty ended in another state."}, "notes": ["The hull is built from a list of measured and predicted phases of these elements, in the same method. Most of those were relaxed by a learned potential and then loosely by DFT, which in a few left the potential's cell as it was.", "The formation energy leaves out zero-point energy, which matters with so much hydrogen.", "The cohesive energy is relative to free atoms, and not to free molecules.", "An organic compound can lie far above the hull and still keep, since its bonds change only over high barriers.", "The groups are judged by their atoms' distances, and leave out bonds to metals.", "A label such as C1 counts that element's sites, in the structure's order.", "The formation energy is relative to graphite, H₂ molecules, O₂ molecules and orthorhombic S₈.", "Our list of phases has no other structure of this formula, so none was compared.", "In a crystal of molecules, the gap in r²SCAN+rVV10 was typically 35 to 45% narrower than by G₀W₀ in our tests."], "values": {"formation_energy_eV_per_atom": -0.408, "energy_above_hull_meV_per_atom": 195, "cohesive_energy_eV_per_atom": 4.46, "band_gap_eV": 4.1, "gap_is_direct": false, "least_direct_gap_eV": 4.17, "density_g_per_cm3": 1.61, "volume_Å3_per_atom": 8.98, "magnetic_order": "none", "covalent_groups_of_non_metals_per_formula_unit": {"C5H8O3S": 1}, "dimensions_of_bonding": 0, "is_polar": false, "nearest_neighbours_Å": {"C–H": 1.09, "C–O": 1.21, "O–S": 1.45}, "neighbours": {"C1 and C3": "2 H at 1.09 to 1.10 Å (107 to 108° apart) and 2 C at 1.50 to 1.54 Å (C–C–C 113 to 114°)", "C2 and C4": "2 H at 1.09 Å (109 to 111° apart), 1 C at 1.52 Å and 1 S at 1.77 to 1.78 Å (C–C–S 110 to 111°)", "C5": "1 O at 1.21 Å and 2 C at 1.50 and 1.52 Å", "H1, H2, H3, H4, H5, H6, H7 and H8": "1 C at 1.09 to 1.10 Å", "O1 and O2": "1 S at 1.45 Å", "O3": "1 C at 1.21 Å", "S": "2 O at 1.45 Å (118° apart) and 2 C at 1.77 and 1.78 Å"}, "lowest_mixture_of_other_formulas": [{"formula": "H2O", "space_group": "R-3", "share_of_atoms": 0.529, "formation_energy_eV_per_atom": -1.067, "structure_is_from": "the Materials Project"}, {"formula": "C", "share_of_atoms": 0.265}, {"formula": "CH4", "space_group": "I-43m", "share_of_atoms": 0.147, "formation_energy_eV_per_atom": -0.258, "structure_is_from": "the Materials Project"}, {"formula": "S", "share_of_atoms": 0.059}], "energy_above_that_mixture_meV_per_atom": 195}, "measured": ["Measured at an unlisted temperature: a = 5.679 Å, b = 5.822 Å, c = 10.707 Å, α = 103.50°, β = 93.21° and γ = 107.72° (Shishkin et al., CrystEngComm, 2012; COD 7214735). The relaxed volume is 6.0% smaller. In the measured cell, the relaxed fractional coordinates put every atom but H within 0.15 Å of its measured place, and every H within 0.27 Å. A measured place of H is often rough, above all where it was found with X-rays, which hardly see H and put it too near the atom that it is bonded to.", "Measured: volume 9.55 Å³/atom (293 K, diffraction)."], "structure": {"cell": {"a": 5.592, "b": 5.684, "c": 10.498, "alpha": 104.92, "beta": 91.83, "gamma": 107.51}, "sites": [["C", "2i", 0.081, 0.407, 0.1501], ["C", "2i", 0.1698, 0.9043, 0.6653], ["C", "2i", 0.2004, 0.756, 0.8725], ["C", "2i", 0.1948, 0.5093, 0.2953], ["C", "2i", 0.2514, 0.9776, 0.8131], ["H", "2i", 0.1018, 0.6348, 0.3555], ["H", "2i", 0.1002, 0.5746, 0.114], ["H", "2i", 0.1924, 0.2994, 0.0923], ["H", "2i", 0.2076, 0.0718, 0.6273], ["H", "2i", 0.268, 0.8291, 0.9782], ["H", "2i", 0.2575, 0.7671, 0.611], ["H", "2i", 0.3105, 0.6337, 0.826], ["H", "2i", 0.3971, 0.6103, 0.3058], ["O", "2i", 0.2292, 0.3506, 0.5104], ["O", "2i", 0.2851, 0.0801, 0.2935], ["O", "2i", 0.3462, 0.2014, 0.8756], ["S", "2i", 0.1617, 0.2537, 0.3674]], "relaxed_in": "r²SCAN+rVV10", "before_relaxation": {"source": "a measured one from the Crystallography Open Database", "space_group": "P-1", "cell": {"a": 5.679, "b": 5.822, "c": 10.707, "alpha": 103.5, "beta": 93.21, "gamma": 107.72}, "sites": [["C", "2i", 0.1003, 0.4087, 0.1575], ["C", "2i", 0.1627, 0.9027, 0.6701], ["C", "2i", 0.1752, 0.7441, 0.8697], ["C", "2i", 0.2043, 0.5016, 0.2995], ["C", "2i", 0.2356, 0.9625, 0.8133], ["H", "2i", 0.1224, 0.6151, 0.3435], ["H", "2i", 0.1256, 0.5514, 0.1216], ["H", "2i", 0.1933, 0.3073, 0.1132], ["H", "2i", 0.2078, 0.0559, 0.6426], ["H", "2i", 0.2255, 0.803, 0.9627], ["H", "2i", 0.2524, 0.7977, 0.6256], ["H", "2i", 0.2706, 0.6374, 0.8343], ["H", "2i", 0.3811, 0.5932, 0.3091], ["O", "2i", 0.2157, 0.3443, 0.5099], ["O", "2i", 0.2841, 0.0888, 0.3073], ["O", "2i", 0.3354, 0.1752, 0.8755], ["S", "2i", 0.1599, 0.2527, 0.3714]]}}, "notes_on_the_results": {"notes": ["DFT reaches this structure both by itself and after a learned potential has taken the relaxation's first steps. No distortion of lower symmetry was looked for, except any that an order of spins or orbitals brings, so the crystal may be unstable against one.", "Its volume ends 6% smaller than in the measured structure from which it began. The calculation leaves out thermal and zero-point expansion.", "The strongest bonds, judged by their lengths, form separate C₅H₈O₃S groups, and the shortest contact between those is H–O at 2.22 Å. Between atoms other than H it is C–O at 2.93 Å.", "The relaxed crystal is itself among the listed phases, and the Materials Project or the COD lists a sample in its space group.", "No moments survive from a start with parallel spins.", "The band gap is indirect, from a point near k = (0.22, 0.09, −0.48) to a point near k = (0.16, −0.33, 0.48). The least direct gap lies at a point near k = (0.02, −0.1, 0.24). Here k is in the reciprocal axes of the conventional cell."]}, "run_times": {"relaxation_and_ground_state": ["The learned potential PET-MAD, first guess at the structure, which DFT may not use (34 atoms): 20 s on 4 vCPUs (AMD EPYC).", "r²SCAN+rVV10 single point, 2 runs (34 atoms, 32 k-points, spin-polarised): 7 to 8 s each on 16 vCPUs (AMD EPYC).", "r²SCAN+rVV10 relaxation, 4 runs (34 atoms): from 11 s (24 k-points, 8 steps) to 15 s (24 k-points, 9 steps) on 16 vCPUs (AMD EPYC), summing to 54 s.", "r²SCAN+rVV10 single point with band energies, 3 runs (34 atoms, 32 k-points): from 6 s (bands at 15 k-points) to 11 s (bands at 102 k-points) on 16 vCPUs (AMD EPYC), summing to 26 s.", "Together these used 27 vCPU-minutes."]}}